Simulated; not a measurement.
{"formula": "Sr2CdZnO2Se2", "space_group": "P3m1", "property": "spin–orbit splittings at the band edges", "method": {"name": "r²SCAN with spin–orbit coupling", "program": "dft", "known_error": "In our tests on 11 semiconductors with no atom heavier than tellurium, r²SCAN's split-off energies were typically 5% under the measured ones (in Carrier and Wei, arXiv:cond-mat/0403409), while its gaps are usually too narrow, and its spin splittings have had only one test against measurement (Sakano et al., arXiv:1205.3005)."}, "notes": ["The bands, and so the gap, were made self-consistent with spin–orbit coupling, with no atom moved.", "The remaining notes are on the crystal's structure and ground state.", "The gap of an oxide of Zn, Cd, In or tetravalent Sn in r²SCAN is often half the real one."], "structure": {"cell": {"a": 4.071, "c": 12.198}, "sites": [["Sr", "1a", 0, 0, 0], ["Sr", "1b", "1/3", "2/3", 0.479], ["Cd", "1c", "2/3", "1/3", 0.7105], ["Zn", "1c", "2/3", "1/3", 0.21], ["O", "1c", "2/3", "1/3", 0.0558], ["O", "1c", "2/3", "1/3", 0.5362], ["Se", "1a", 0, 0, 0.2856], ["Se", "1b", "1/3", "2/3", 0.8091]], "relaxed_in": "r²SCAN", "starting_structure": "a calculated one from the Open Quantum Materials Database"}, "values": {"r²SCAN_gap_without_the_coupling_eV": 2.12, "r²SCAN_gap_with_the_coupling_eV": 2.01, "valence_top_at": "Γ", "conduction_bottom_at": "Γ", "valence_spin_splitting_meV": 0, "valence_spin_splitting_coefficient_α_eV_Å": "under 0.05", "conduction_spin_splitting_meV": 0, "conduction_spin_splitting_coefficient_α_eV_Å": 0.15}, "ground_state": {"method": "r²SCAN", "program": "dft", "energy_above_hull_meV_per_atom": 13, "magnetic_order": "none"}, "notes_on_the_results": {"notes": ["Without the coupling, neither edge is a threefold level that lies clear of the other bands, so no split-off energy is given.", "Spins at the valence edge: the band's two branches lie within 1 meV of each other. Near Γ they have no splitting that is linear in k, or one with a coefficient under 0.05 eV Å.", "Spins at the conduction edge: the band's two branches lie within 1 meV of each other. Near Γ they part by 2αk, with a linear coefficient α of 0.15 eV Å across [0 0 1] and next to nothing along it. The spins circle round the point at right angles to k, in Rashba's pattern. Their component along any one axis makes up at most 50% of their squared length, with each direction of k weighted by its splitting squared. Rashba's pattern makes up 100% of the spins' squared length, with the same weights."]}, "run_times": {"this_property": ["r²SCAN+SOC single point with band energies (8 atoms, 72 k-points, with a search for the band edges over many further k-points): 15 s on 16 vCPUs (AMD EPYC)."]}}